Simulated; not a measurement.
{"formula": "GaPaV2O8", "space_group": "Cmmm", "property": "electric field gradients and quadrupole couplings", "method": {"name": "r²SCAN", "program": "dft", "known_error": "In our tests on 74 crystals, none a known magnet or with a U, 83 quadrupole couplings lay typically 10% from the measured ones, but small ones can be far off, and in four salts with nearly degenerate d orbitals Fe's Mössbauer splittings were mostly 1.6 to 3 times too large."}, "notes": ["The gradients are for atoms at rest. Vzz is the tensor's principal value of largest size. A coupling is the size of eQVzz/h, for the isotope's tabulated quadrupole moment Q (Stone, IAEA, INDC(NDS)-0833, 2021). A site's number counts its element's sites in the structure's order.", "Spin–orbit coupling is left out, which can move the gradients at and beside Pa. In our tests it moved some heavy elements' by next to nothing, and Bi's in Bi₂Se₃ by over half.", "The gradients are those of the magnetic state, whose order, uneven filling of the orbitals or slight distortion can give a site a gradient or an asymmetry that the structure's symmetry forbids. Where it makes a site's atoms differ, the largest is given. An NQR line leaves out the hyperfine field of that order, which would split it.", "The remaining notes are on the crystal's structure and ground state.", "Few compounds of Pa have been made, so a missing competing phase is likelier than usual.", "r²SCAN can choose the wrong magnetic order, or give one to a crystal that really has none."], "caution": "The crystal's structure or ground state is in some doubt; see the notes after the results.", "values": {"sites": {"Ga": {"Vzz_1e21_V_per_m2": -0.73, "asymmetry": 0.6, "Vzz_axis": "along a", "isotope": "69Ga", "quadrupole_coupling_size_MHz": 3.02, "highest_NQR_line_MHz": 1.6}, "Pa": {"Vzz_1e21_V_per_m2": null}, "V": {"Vzz_1e21_V_per_m2": 1.49, "asymmetry": 0.73, "isotope": "51V", "quadrupole_coupling_size_MHz": 1.87, "highest_NQR_line_MHz": 0.378}, "O1": {"Vzz_1e21_V_per_m2": -4.79, "asymmetry": 0.55, "isotope": "17O", "quadrupole_coupling_size_MHz": 2.97, "highest_NQR_line_MHz": 0.845}, "O2": {"Vzz_1e21_V_per_m2": 3.06, "asymmetry": 0.29, "isotope": "17O", "quadrupole_coupling_size_MHz": 1.89, "highest_NQR_line_MHz": 0.558}, "O3": {"Vzz_1e21_V_per_m2": 4.42, "asymmetry": 0.49, "isotope": "17O", "quadrupole_coupling_size_MHz": 2.74, "highest_NQR_line_MHz": 0.786}}}, "structure": {"cell": {"a": 6.424, "b": 6.58, "c": 6.342}, "sites": [["Ga", "2a", 0, 0, 0], ["Pa", "2d", 0, 0, 0.5], ["V", "4l", 0, 0.5, 0.2233], ["O", "4i", 0, 0.3054, 0], ["O", "4j", 0, 0.3168, 0.5], ["O", "8o", 0.2113, 0, 0.2262]], "relaxed_in": "r²SCAN", "starting_structure": "a calculated one from the Alexandria database"}, "ground_state": {"method": "r²SCAN", "program": "dft", "energy_above_hull_meV_per_atom": 105, "magnetic_order": "antiferromagnetic"}, "notes_on_the_results": {"notes": ["In 10²¹ V/m², Vzz comes out as +51.8 (asymmetry 0.44) at Pa. That isn't given as a value, since the f shell may be partly filled, and this calculation can't be relied on for which of its orbitals are filled.", "By Löwdin's projections, Ga's p orbital along the axis of Vzz holds 0.42 electrons, and the two across it 0.44 each on average. These counts move charge from anions to cations, so they compare only between sites with like neighbours, and to about 0.03 electron. In our tests an imbalance of under 0.2 electron followed the gradient poorly.", "The remaining notes are on the crystal's structure and ground state.", "Without a U, the gap in r²SCAN of a compound with moments on an open d shell can be several times too narrow."]}, "run_times": {"this_property": ["r²SCAN single point with electric field gradients (24 atoms, 128 k-points, spin-polarised): 21 s on 16 vCPUs (Intel Xeon).", "r²SCAN single point (24 atoms, 128 k-points, spin-polarised): 23 s on 16 vCPUs (Intel Xeon).", "Together these used 12 vCPU-minutes."]}}